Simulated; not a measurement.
{"formula": "AlN", "space_group": "P6_3mc", "property": "point defect", "of": {"defect": "Pd on Al's site"}, "method": {"name": "HSE06 supercell at one k-point, with the atoms relaxed from where r²SCAN left them after a search in PBEsol, and corrected for its size, with r²SCAN's changes of energy in a larger supercell of 156 atoms", "program": "VASP 6.6.1, with our DFT code for the band gap and the permittivities, and pydefect 0.10.1 for the correction", "known_error": "Twelve levels of V to Ni in five semiconductors, none an oxide or halide, lay 0.2 eV too near the valence band on average and up to 0.75; those tests had no larger supercell, no relaxation in the hybrid and no 4d or 5d guest. This method failed a later check on impurities of many sorts, though it would have passed without the cases in Ge. It missed 11 of 52 measured levels, and we allowed at most a fifth. With each missed one put at a band edge, it was off by 17% of the gap on average, and a guess of mid-gap by 24%. That leaves out 54 more, which it hadn't settled or hadn't been run for. Of the 33 in hosts other than Ge it missed 2, and was off by 9%, against that guess's 24%."}, "notes": ["Charges from +3 to −3 were calculated, in a supercell of 64 atoms whose images lie 9.6 Å apart. There, at one mean-value k-point, away from Γ, VASP relaxed 30 defect structures with PBEsol, and then, with r²SCAN, the best at each charge that the defect held. A relaxation stops, often at its first step in the second functional, once it is predicted to gain under 4 meV more in the first or 8 meV in the second, and that gain is counted. One that runs out of steps may have up to 50 meV left. The size correction (after Kumagai and Oba) uses a static permittivity of 7.7 to 9.1 by axis.", "Each charge's spin was chosen at a k-point that splits degenerate levels, and in PBEsol unless another came close there, so a higher one may be the true one. Only the nearest neighbours are listed, so longer bonds may be left out.", "The remaining notes are on the crystal's structure and ground state.", "The gap in r²SCAN is typically 20 to 30% too narrow, by our tests."], "caution": "Some of these results are doubtful; see the notes after them.", "structure": {"cell": {"a": 3.107, "c": 4.979}, "sites": [["Al", "2b", "1/3", "2/3", 0], ["N", "2b", "1/3", "2/3", 0.3816]], "relaxed_in": "r²SCAN", "starting_structure": "a measured one from the Crystallography Open Database"}, "values": {"host_band_gap_eV": 5.6, "stable_charges": [2, 1, 0, -1, -2, -3], "transition_levels": [{"charges": "+2/+1", "above_valence_band_eV": 0.15, "below_conduction_band_eV": 5.45}, {"charges": "+1/0", "above_valence_band_eV": 1.14, "below_conduction_band_eV": 4.46}, {"charges": "0/-1", "above_valence_band_eV": 2.51, "below_conduction_band_eV": 3.09}, {"charges": "-1/-2", "above_valence_band_eV": 3.55, "below_conduction_band_eV": 2.05}, {"charges": "-2/-3", "above_valence_band_eV": 4.39, "below_conduction_band_eV": 1.21}], "capture_of_a_carrier": {"charge_before": 0, "captures": "electron", "zero_phonon_line_eV": 3.09, "relaxation_energy_eV": 0.57, "mean_phonon_energy_meV": 85, "huang_rhys_factor": 6.7, "classical_barrier_to_nonradiative_capture_eV": 2.79, "emission_peak_if_radiative_eV": 2.52, "emission_width_at_300_K_eV": 0.54}}, "ground_state": {"method": "r²SCAN", "program": "our DFT code", "energy_above_hull_meV_per_atom": 0, "magnetic_order": "none"}, "notes_on_the_results": {"notes": ["VASP then relaxed the perfect cell and seven of the defect's structures in HSE06, on the same lattice. The perfect cell's atoms hardly moved. The valence-band top is the perfect cell's highest level, moved by r²SCAN's step from its k-point to the true top, and the gap of 5.6 eV is HSE06's by our DFT code.", "With r²SCAN, VASP also relaxed the states that are stable or nearly so in a larger supercell, of 156 atoms whose images lie 12.3 Å apart, and corrected them likewise. That changed their energies by −0.14 eV at +3, −0.01 eV at +2, −0.04 eV at +1, +0.01 eV at 0, +0.02 eV at −1, +0.02 eV at −2 and +0.04 eV at −3. HSE06 wasn't run in that cell, and its energies at those charges are given the same changes.", "As the Fermi level rises through the gap, the defect's charge goes from +2 to +1, then 0, then −1, then −2, then −3. (+2/+1) lies 0.15 eV above the valence-band top and 5.45 eV below the conduction-band bottom. (+1/0) lies 1.14 eV above the valence-band top and 4.46 eV below the conduction-band bottom. (0/−1) lies 2.51 eV above the valence-band top and 3.09 eV below the conduction-band bottom. (−1/−2) lies 3.55 eV above the valence-band top and 2.05 eV below the conduction-band bottom. (−2/−3) lies 4.39 eV above the valence-band top and 1.21 eV below the conduction-band bottom.", "Counting from the valence-band top, the study from r²SCAN's energies, in the same gap, has (+2/+1) at 0.50 eV; (+1/0) at 1.45 eV; (0/−1) at 2.80 eV; (−1/−2) at 3.77 eV; (−2/−3) at 4.47 eV.", "At a charge of −1, with two unpaired electrons and 66% of the atoms' spin on one Pd, it has 4 N at 2.13 to 2.16 Å, where Al had 4 N at 1.89 Å. At a charge of −2, with one unpaired electron and 76% of the atoms' spin on one Pd, it has 4 N at 2.15 to 2.37 Å, where Al had 4 N at 1.89 Å, and lies 0.3 Å off the site. At a charge of 0, with three unpaired electrons and 57% of the atoms' spin on one Pd, it has 4 N at 2.08 Å, where Al had 4 N at 1.89 Å. At a charge of −3, it has 4 N at 2.17 to 2.36 Å, where Al had 4 N at 1.89 Å, and lies 0.4 Å off the site. At a charge of +1, with two unpaired electrons and 48% of the atoms' spin on one Pd, it has 4 N at 1.99 to 2.04 Å, where Al had 4 N at 1.89 Å.", "The defect's own relaxation in HSE06 gained 0.04 eV at +3, 0.03 eV at +2, 0.01 eV at +1, 0.01 eV at 0, 0.01 eV at −1, 0.02 eV at −2 and 0.01 eV at −3.", "At a charge of 0 the defect can capture an electron from the conduction-band bottom, which frees 3.09 eV. The atoms then move, by 1.0 amu^½ Å in mass-weighted distance, and give 0.57 eV to phonons, so the emission peaks at 2.52 eV. Of that relaxation, 0.26 eV is the correction for the cell's size, mostly for the ions' polarisation beyond it. The motion and its forces are only those within the cell. By the forces that set off that motion, the phonons' mean energy is 85 meV, and so the Huang–Rhys factor is 6.7. That makes the band 0.52 eV wide at half its height in the cold, and 0.54 eV at 300 K. The two states' parabolas cross 2.8 eV up, which is the classical barrier to capture without light. Any error in HSE06's gap passes into these energies. Stiff modes rule the phonons' mean energy, so the Huang–Rhys factor is a lower bound. This isn't the light of a transition within Pd's own d or f shells, which wasn't calculated. In our one test, HSE06 put the emission of C in GaN 0.6 eV too low.", "Where Pd has a partly filled d or f shell, its levels are less sure, since its starting structures and spins come from semilocal functionals, and a hybrid too can misplace such a shell. That near the valence-band top, and at so high a charge, (+2/+1) may not lie in the gap at all, given the error of the correction for the cell's size.", "HSE06 often makes so wide a gap too narrow, by a few tenths of an eV or, in the widest, by over 2 eV, so levels may lie further from one edge or both than is given, and one just inside the true gap may be missed.", "The functionals r²SCAN, HSE06 and DD-RSH-CAM agree that this defect can turn positive (a donor level) or negative (an acceptor level), and that it is stable at a charge of +2, +1, 0, −1, −2 and −3. A level counts here however deep it is, and needn't dope the crystal. Of the levels that can be compared, (+2/+1) differs most: r²SCAN, HSE06 and DD-RSH-CAM put it 9%, 3% and 8% of the way up their gaps, and differ by 6% of the gap. These results aren't independent: each hybrid starts from r²SCAN's structures and spins and tries no other charge, and r²SCAN takes HSE06's band edges.", "Across a series of dopants on Al's site in this crystal, r²SCAN, HSE06 and DD-RSH-CAM mostly agree on the trend of the levels that all three give as values. Among 11 dopants, 52 pairs of those levels have the same charges and lie at least 5% of the gap apart in some functional, and all three put 49 of these pairs in the same order. That leaves out any level that one of them doesn't settle, on which they may agree less. On whether a dopant can turn positive, negative, both or neither anywhere in the gap, they agree for 10 of the 13 whose stable charges all three give.", "The remaining notes are on the crystal's structure and ground state.", "Only estimates put some other structures of this formula higher, so one may still be lower. They rest partly on a stored DFT result in our DFT code's r²SCAN, and partly on structures that a learned potential relaxed, and DFT didn't."]}, "run_times": {"this_property": ["Our DFT code, r²SCAN single point (4 atoms, 320 k-points): 4 s on 4 vCPUs (AMD EPYC).", "Our DFT code, HSE06 single point (4 atoms, 144 k-points): 3 s on 16 vCPUs (AMD EPYC).", "Our DFT code, r²SCAN single point with band energies (4 atoms, 600 k-points, bands at 4 k-points): 4 s on 4 vCPUs (AMD EPYC).", "Our DFT code, r²SCAN DFPT Γ-point phonons, permittivity and Born charges with their ground state (4 atoms, 320 k-points, further k-points of its own for the field's response): 8 s on 4 vCPUs (Intel Xeon).", "pydefect, finite-size charge corrections, 46 runs: 1 to 4 s each on 4 vCPUs (AMD EPYC), summing to 2.0 min.", "Its runs, timed or not, include those on the perfect crystal, and the semilocal search for the defect's structures."]}}